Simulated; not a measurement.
{"formula": "MgTe2", "space_group": "Pa-3", "property": "lattice thermal conductivity", "of": {"temperature_K": 600}, "method": {"name": "the phonons' Boltzmann equation with three-phonon, four-phonon and isotope scattering, and wave-like tunnelling between branches, on forces from r²SCAN+rVV10", "program": "The DFT code, phono3py 4.13 and FourPhonon 1.3, with our own scripts for the force constants", "known_error": "In our test of r²SCAN near 300 K on 7 crystals with such strongly damped phonons, it was typically a factor of 1.4 from the measured value, and mostly too low."}, "notes": ["The conductivity is a mean over directions, for the perfect lattice as it is at 0 K, whether or not that survives to this temperature.", "The force constants were fitted to the forces in 62 randomly displaced supercells, with Born charges found by perturbation theory with r²SCAN.", "The strongest bonds set the cubic forces' share, which says little of a loosely held atom.", "The carriers' medians are weighted by the heat that each mode carries, and that of the free path needn't be the product of the other two. These medians follow whichever modes still carry the heat, so more scattering can raise them.", "Branches are counted from the lowest at each wavevector.", "The phonons' mesh has 729 wavevectors, and a listed mode's share of the heat is that of all its equivalent wavevectors together. The modes nearest Γ also stand for the longer waves that the mesh misses, so their shares, and those of the lowest frequencies, depend on the mesh. The four-phonon rates are sampled at random, so the lifetime and share of a mode that is scattered mostly that way can be far off.", "Tunnelling between branches is in the conductivity, and is left out of the shares of the heat and of the medians.", "The grains' walls are taken to scatter every phonon.", "Wavevectors q are in the reciprocal axes of the conventional cell.", "The values leave out spin–orbit coupling.", "The remaining notes are on the crystal's structure and ground state.", "The gap in r²SCAN+rVV10 is typically 20 to 30% too narrow, by our tests."], "caution": "Some of these results are doubtful; see the notes after them.", "values": {"conductivity_W_per_m_K": 1.9, "isotopically_pure_conductivity_W_per_m_K": 2.0, "conductivity_in_100_nm_grains_W_per_m_K": 1.6, "frequency_below_which_heat_is_carried_in_100_nm_grains_cm-1": {"50%": 55, "90%": 85}, "percent_of_heat_by_the_lowest_three_branches_in_100_nm_grains": 52, "lattice_thermal_diffusivity_mm2_per_s": 1.4, "isochoric_heat_capacity_MJ_per_m3_K": 1.41, "heat_carriers": {"median_free_path_nm": 14, "median_speed_km_per_s": 1.3, "median_lifetime_ps": 12, "percent_of_heat_capacity_that_carries_half_the_heat": 4.5}, "frequency_below_which_heat_is_carried_cm-1": {"50%": 52, "90%": 84}, "percent_of_heat_by_frequency_cm-1": {"0 to 20": 11, "20 to 30": 7, "30 to 40": 10, "40 to 50": 18, "50 to 60": 17, "60 to 70": 16, "70 to 80": 10, "80 to 90": 5, "90 to 100": 4, "over 100": 3}, "percent_of_heat_by_branch": {"1": 19, "2": 19, "3": 20, "4": 6, "5": 4, "6": 4, "7 to 36": 29}, "modes_that_carry_the_most_heat": [{"branch": 3, "at": "q = (1/9, 1/9, 0)", "equivalent_wavevectors": 12, "frequency_cm-1": 28, "speed_km_per_s": 3.6, "lifetime_ps": 15, "percent_of_heat": 3.3}, {"branch": 1, "at": "q = (1/9, 0, 0)", "equivalent_wavevectors": 6, "frequency_cm-1": 12, "speed_km_per_s": 2.2, "lifetime_ps": 64, "percent_of_heat": 3.0}, {"branch": 2, "at": "q = (1/9, 0, 0)", "equivalent_wavevectors": 6, "frequency_cm-1": 12, "speed_km_per_s": 2.2, "lifetime_ps": 64, "percent_of_heat": 3.0}, {"branch": 3, "at": "q = (2/9, 1/9, 1/9)", "equivalent_wavevectors": 24, "frequency_cm-1": 47, "speed_km_per_s": 3.1, "lifetime_ps": 12, "percent_of_heat": 3.0}, {"branch": 2, "at": "q = (1/9, 1/9, 0)", "equivalent_wavevectors": 12, "frequency_cm-1": 16, "speed_km_per_s": 2.2, "lifetime_ps": 37, "percent_of_heat": 3.0}, {"branch": 3, "at": "q = (1/9, 1/9, 1/9)", "equivalent_wavevectors": 8, "frequency_cm-1": 34, "speed_km_per_s": 3.5, "lifetime_ps": 17, "percent_of_heat": 2.1}, {"branch": 3, "at": "q = (2/9, 2/9, 1/9)", "equivalent_wavevectors": 24, "frequency_cm-1": 55, "speed_km_per_s": 2.5, "lifetime_ps": 12, "percent_of_heat": 1.9}, {"branch": 3, "at": "q = (2/9, 1/9, 0)", "equivalent_wavevectors": 12, "frequency_cm-1": 43, "speed_km_per_s": 3.3, "lifetime_ps": 10, "percent_of_heat": 1.6}], "heat_capacity_weighted_anharmonic_linewidth_percent_of_frequency": 4.7, "that_linewidth_without_four_phonon_scattering_percent": 1.4, "cubic_forces_at_classical_thermal_displacements_percent_of_harmonic": 29, "four_phonon_percent_of_heat_carrying_phonons_scattering": 31, "tunnelling_percent_of_conductivity": 7}, "structure": {"cell": {"a": 7.044}, "sites": [["Mg", "4a", 0, 0, 0], ["Te", "8c", 0.3868, 0.3868, 0.3868]], "relaxed_in": "r²SCAN+rVV10", "starting_structure": "a measured one from the Crystallography Open Database"}, "ground_state": {"method": "r²SCAN+rVV10", "program": "dft", "energy_above_hull_meV_per_atom": 0, "magnetic_order": "none"}, "notes_on_the_results": {"notes": ["The conductivity would be 77% higher without four-phonon scattering, and 1% lower in the relaxation-time approximation. The rise without four-phonon scattering is more than those collisions' share suggests, partly since it rests on modes with little other scattering, which are sampled coarsely.", "Our own correction for the longest sound waves, which phono3py's mesh samples poorly, gives 6% of the conductivity.", "Tunnelling isn't calculated again for the mean values without four-phonon scattering, with one isotope of each element and in grains, but is held at 0.13 W/(m K).", "By the fitted force constants, the lowest optical mode at Γ is 61 cm⁻¹, with 89% of its kinetic energy on Te and 11% on Mg; and the lowest mode of the waves that double the cell, at X, is 45 cm⁻¹, moving the atoms mostly across the wavevector, with 91% of its kinetic energy on Te.", "At 600 K its phonons are strongly damped. Heat then also shifts their frequencies, which is left out, and can change the value by a third or more.", "A separate calculation of its harmonic spectrum, by frozen waves, found no imaginary mode at its own wavevectors."]}, "run_times": {"this_property": ["Drawing of randomly displaced supercells: 1 s on 4 vCPUs (AMD EPYC).", "r²SCAN+rVV10 single point, 9 runs: from 7 s (36 atoms, 2×2×2 k-mesh) to 27 s (60 atoms, 9 k-points) on 16 vCPUs, summing to 2.3 min.", "r²SCAN+rVV10 single point, 8 runs: from 3 s (60 atoms, 6 k-points) to 3 s (60 atoms, 12 k-points) on one H100 GPU, summing to 25 s.", "r²SCAN+rVV10 single point, 49 runs: from 20 s (36 atoms, 6 k-points) to 2.5 min (60 atoms, 9 k-points) on 4 vCPUs, summing to 38 min.", "r²SCAN DFPT permittivity and Born charges with their ground state (12 atoms, 5×5×5 k-mesh, further k-points of its own for the field's response): 15 s on 16 vCPUs (AMD EPYC).", "phono3py and FourPhonon, phonon Boltzmann transport with three-phonon scattering and randomly sampled four-phonon processes, after a fit of force constants to given forces (12 atoms, 729 three-phonon q-points): 83 s on 16 vCPUs (AMD EPYC).", "Together these used 3.6 vCPU-hours and 25 s of an H100."]}}